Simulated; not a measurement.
{"subject": "a clean grain boundary", "material": "Hf (hcp)", "boundary": "(32-51) twin boundary", "method": "Plane-wave PAW DFT in our DFT code, at 0 K, without vibrations or spin–orbit coupling. The cell is a periodic bicrystal of 80 atoms, with two equivalent boundaries about 13 Å apart. r²SCAN relaxed its atoms (to 0.01 eV/Å, from a shaken start in place of the program's test for saddles) and its third vector, with the other two held at r²SCAN's bulk lattice. The boundary's energy is the bicrystal's excess over the perfect crystal, on the same k-points in the plane. The work of separation is the energy to part one boundary into two faces in the same repeat, so it has no plastic work and no larger reconstruction. The faces are as the cut leaves them, and may keep part of the boundary. r²SCAN relaxed the faces on a coarser mesh, and their energy is on the bicrystal's. The values in PBEsol and RPBE are single points on r²SCAN's structures, scaled evenly to each method's own bulk volume. The bicrystal's mesh has 48 k-points, a Gaussian smearing of 0.15 eV is extrapolated to none, and the smooth cutoff's middle is 450 eV in r²SCAN, 450 eV in PBEsol and 450 eV in RPBE. The search for lower electronic states was on for these energies.", "search": "Potentials only proposed the structures. 7,486 trials, many with annealing, varied the grains' slide and the boundary's number of atoms, in repeats of up to 2 coincidence cells. Most ran on the learned potential NEP89, and the learned potential PET-MAD ranked the best. The first two searches, which were independent, ended on the same energy. r²SCAN relaxed 7 candidates, and this is the lowest that ended soundly, or the simplest within 0.003 J/m² plus 0.7% of it. The cut is the weakest that the potential found among 77 flat and wavy ones.", "lab_check": "This sort missed its lab check, of clean boundaries in metals. The median of three of our higher-energy boundaries stood for a polycrystal. The energies were measured hot, and ours are at 0 K. Works of separation are unchecked.", "our_tests": "These are of samples from all our crystals. Of 62 boundaries searched again, about three times as long and from other seeds, 4 fell by 3 to 5% in energy and no other by over 1%. In 30, grains 1.7 times as thick changed the energy by 1.3% on average (at most 6.5%), and the excess volume by 0.03 Å (10% of its mean). Relaxing 13 again, with no symmetry and the program's own tolerances and test for saddles, left 12 within 0.5%, while one grain of the other transformed. On six, VASP's r²SCAN was within 3% of our DFT code's in the work of separation, and in the energy within 4%, or 0.003 J/m² for a twin of 0.02.", "geometry": {"relation": "The upper grain is the lower one turned by 180° about the boundary's normal.", "disorientation_deg": 19, "lower_grain's_directions": {"x": "[1-10-1]"}, "r²SCAN_lattice_constants_A": [3.198, 3.198, 5.047], "in_series": ["twins by 180° about the boundary's normal"]}, "boundary_energy_J_m2": {"r²SCAN": 0.894, "PBEsol": 0.818, "RPBE": 0.817}, "work_of_separation_J_m2": {"r²SCAN": 3.19, "PBEsol": 3.32, "RPBE": 2.7}, "agreement": "The methods agree on the sign of the boundary's energy, and span 9% of r²SCAN's value. The methods agree on the sign of the work of separation, and span 19% of r²SCAN's value.", "r²SCAN_plain_faces": {"about": "r²SCAN relaxed the perfect crystal's slab, 14 Å thick or more and in its smallest repeat, at the flat cut on this plane that the potential found weakest. Where the grains' planes differ, it's the mean of their two slabs. The work to those faces is the work of that cleaving less the boundary's energy.", "work_of_cleaving_the_perfect_crystal_J_m2": 4.08, "work_of_separation_to_those_faces_J_m2": 3.18}, "r²SCAN_form": {"about": "A bond joins atoms within 3.84 Å. An atom is disturbed if its nearest shells, of twelve or more atoms, lie, as a root mean square, over a tenth of the shortest bond from their places in either grain. A hole's radius is the distance from its middle to the nearest nucleus. Counts are for one boundary.", "excess_volume_A3_per_A2": 0.13, "repeat_in_coincidence_cells": 1, "repeat's_area_A2": 70.9, "the_boundary's_plane_is": "a mirror", "disturbed_atoms_per_nm2": 25.4, "net_bonds_missing_per_nm2": 5.6, "bonds_cut_in_separation_per_nm2": 40.9, "shortest_distances_A": {"bicrystal": {"Hf–Hf": 2.8}, "bulk": {"Hf–Hf": 3.13}}, "roomiest_hole's_radius_A": {"bicrystal": 2.24, "bulk": 2.24}}, "r²SCAN_sites": {"about": "The 12 most disturbed of the boundary's unlike sites, and then the bulk's.", "columns": ["element", "height_over_the_boundary_A", "in_each_repeat", "bonds", "shortest_bond_A", "mean_bond_A", "voronoi_volume_A3"], "rows": [["Hf", 0.0, 1, 9, 2.81, 2.94, 20.2], ["Hf", 0.0, 1, 10, 2.8, 2.98, 19.8], ["Hf", 0.0, 1, 13, 2.95, 3.38, 25.8], ["Hf", 0.0, 1, 12, 2.91, 3.32, 24.8], ["Hf", 0.0, 1, 12, 2.97, 3.18, 22.4], ["Hf", 0.0, 1, 12, 3.1, 3.19, 23.1], ["Hf", 2.76, 2, 11, 2.81, 3.14, 22.1], ["Hf", 1.53, 2, 12, 2.94, 3.14, 21.7], ["Hf", 2.63, 2, 12, 2.8, 3.23, 23.2], ["Hf", 1.71, 2, 12, 3.13, 3.23, 23.8], ["Hf", 1.79, 2, 12, 3.04, 3.26, 24.3], ["Hf", 1.57, 2, 12, 2.92, 3.12, 21.3], ["Hf", "bulk", null, 12, 3.13, 3.16, 22.4]]}, "r²SCAN_other_forms": [{"repeat_in_coincidence_cells": 2, "boundary_energy_J_m2": 0.915, "excess_volume_A3_per_A2": 0.1}, {"repeat_in_coincidence_cells": 2, "boundary_energy_J_m2": 0.916, "excess_volume_A3_per_A2": 0.11}], "r²SCAN_structure": {"about": "The relaxed bicrystal, in Cartesian Å. One boundary lies at z = 12.74, and the other at about 0.", "cell": [[7.494, 0.0, 0.0], [-2.745, 9.463, 0.0], [0.0, 0.0, 25.473]], "atoms": ["Hf 4.71 2.98 0.00", "Hf 1.86 2.14 0.00", "Hf -1.18 8.64 0.00", "Hf 3.23 8.30 0.00", "Hf -0.27 4.52 0.00", "Hf 2.80 5.17 0.00", "Hf 6.93 1.49 1.53", "Hf 3.94 0.64 1.57", "Hf 0.87 6.99 1.71", "Hf 5.21 6.44 1.79", "Hf 1.85 3.09 2.63", "Hf 4.92 3.44 2.76", "Hf -1.23 9.23 3.11", "Hf 3.25 8.60 3.23", "Hf 2.86 5.62 3.78", "Hf -0.20 4.96 3.85", "Hf -0.52 1.89 4.52", "Hf 3.89 1.26 4.63", "Hf 0.83 7.68 4.96", "Hf 5.26 7.03 5.07", "Hf 4.93 3.97 5.78", "Hf 1.88 3.38 5.80", "Hf 1.53 0.31 6.31", "Hf 3.22 9.15 6.42", "Hf 2.87 6.08 6.94", "Hf -0.18 5.49 6.96", "Hf -0.51 2.43 7.67", "Hf 3.92 1.79 7.78", "Hf 0.86 8.20 8.11", "Hf 5.27 7.57 8.22", "Hf 4.95 4.51 8.89", "Hf 1.89 3.85 8.96", "Hf 1.50 0.86 9.51", "Hf 5.97 0.23 9.63", "Hf -0.17 6.02 9.98", "Hf 2.90 6.37 10.11", "Hf -0.46 3.02 10.95", "Hf 3.88 2.47 11.03", "Hf 0.80 8.82 11.17", "Hf -2.18 7.97 11.21", "Hf 0.04 6.48 12.74", "Hf 2.89 7.32 12.74", "Hf 5.93 0.82 12.74", "Hf 1.52 1.16 12.74", "Hf 5.02 4.94 12.74", "Hf 1.95 4.29 12.74", "Hf -2.18 7.97 14.27", "Hf 0.80 8.82 14.31", "Hf 3.88 2.47 14.45", "Hf -0.46 3.02 14.52", "Hf 2.90 6.37 15.37", "Hf -0.17 6.02 15.50", "Hf 5.97 0.23 15.84", "Hf 1.50 0.86 15.97", "Hf 1.89 3.85 16.52", "Hf 4.95 4.51 16.59", "Hf 5.27 7.57 17.26", "Hf 0.86 8.20 17.37", "Hf 3.92 1.79 17.70", "Hf -0.51 2.43 17.80", "Hf -0.18 5.49 18.51", "Hf 2.87 6.08 18.54", "Hf 3.22 9.15 19.05", "Hf 1.53 0.31 19.16", "Hf 1.88 3.38 19.67", "Hf 4.93 3.97 19.70", "Hf 5.26 7.03 20.41", "Hf 0.83 7.68 20.51", "Hf 3.89 1.26 20.84", "Hf -0.52 1.89 20.95", "Hf -0.20 4.96 21.62", "Hf 2.86 5.62 21.69", "Hf 3.25 8.60 22.24", "Hf -1.23 9.23 22.37", "Hf 4.92 3.44 22.71", "Hf 1.85 3.09 22.84", "Hf 5.21 6.44 23.69", "Hf 0.87 6.99 23.76", "Hf 3.94 0.64 23.90", "Hf 6.93 1.49 23.94"]}, "notes_on_the_results": {"doubts": ["In r²SCAN the cleaved cell is spin-polarised."]}, "run_times": ["search for the boundary's low forms, on the learned potential NEP89 (in LAMMPS) and the learned potential PET-MAD, 4 runs: 378 to 1,186 s each on 16 vCPUs (AMD EPYC, Intel Xeon).", "r²SCAN relaxation of the bulk, in our DFT code (2 atoms): 24 s on 16 vCPUs (AMD EPYC).", "r²SCAN relaxation of one form of the boundary, with single points of it and of the perfect crystal, in our DFT code, 4 runs (158 to 164 atoms): 41 to 77 s each on one H100.", "r²SCAN relaxation of one form of the boundary, with single points of it and of the perfect crystal, in our DFT code, 3 runs (80 to 82 atoms): 691 to 1,854 s each on 16 vCPUs (AMD EPYC, Intel Xeon).", "r²SCAN single points of the bicrystal and the perfect crystal, in our DFT code, 3 runs (80 to 164 atoms): 79 to 93 s each on one H100.", "search for the weakest cut, on the learned potential PET-MAD (80 atoms): 58 s on 16 vCPUs (Intel Xeon).", "r²SCAN relaxation and single point of the cleaved cell, in our DFT code, 2 runs (46 to 80 atoms): 157 to 218 s each on one H100.", "PBEsol relaxation of the bulk, in our DFT code (2 atoms): 19 s on 16 vCPUs (AMD EPYC).", "PBEsol single points of the bicrystal and the perfect crystal, in our DFT code (80 atoms): 35 s on one H100.", "PBEsol single point of the cleaved cell, in our DFT code (80 atoms): 37 s on one H100.", "RPBE relaxation of the bulk, in our DFT code (2 atoms): 31 s on 16 vCPUs (Intel Xeon).", "RPBE single points of the bicrystal and the perfect crystal, in our DFT code (80 atoms): 52 s on one H100.", "RPBE single point of the cleaved cell, in our DFT code (80 atoms): 80 s on one H100.", "search for the perfect crystal's weakest flat cut, on the learned potential PET-MAD (46 atoms): 30 s on 8 vCPUs (AMD EPYC)."]}